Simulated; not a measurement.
{"property": "capture of carriers at a defect's level", "host": "α-quartz SiO₂", "formula": "SiO2", "space_group": "P3_221", "defect": "S on a site of O next to an interstitial H", "symbol": "S_O–H_i", "level": "(0/-1)", "method": "Every value is calculated by DFT, and not measured, in our plane-wave PAW DFT code. Each is under its method's name: the screened hybrid HSE06; DD-r²SCAN, which is r²SCAN with a share of 1/ε∞ = 0.417 of unscreened exact exchange; the middle-range hybrid HISS; or plain r²SCAN, whose gap is too narrow. The cell has 144 sites, on r²SCAN's lattice, with one mean-value k-point and smooth cutoffs centred on 510 eV (HSE06 and HISS) and 540 eV (DD-r²SCAN and r²SCAN). Each charge's start came from a search of many sites, shapes and spins in r²SCAN and HSE06, on an earlier build. HSE06 relaxed those starts. To find two states that a downhill path joins, one charge's structure is then given the other charge and relaxed. Each method relaxed both states at those spins, and followed each along the line through the minima, with closed shells kept unpolarised. Lower electronic states were searched for at both minima's structures, and not at the other points. The points take a looser SCF tolerance than the default, which moved a test's energy by under 0.2 meV. Where the carrier leaves its orbital on the defect, the difference of the two curves is extended as a straight line. Levels have Kumagai and Oba's correction (Phys. Rev. B 89, 195205), and count from that method's own band edges. The ions beyond the cell are added, as a second vibration that a point charge displaces, to the relaxation energies, Huang–Rhys factors, light, barriers and cross-sections. Cross-sections follow Alkauskas, Yan and Van de Walle (Phys. Rev. B 90, 075202), on each method's anharmonic curves. All take HSE06's electron–phonon coupling with the bands within 26 meV of the edge, uncorrected for the cell's charge, and a point charge's Sommerfeld factor at HSE06's harmonic mean mass. That analysis is by our own code. There is no spin–orbit coupling, dispersion term, vibrational entropy or narrowing of the gap by vibrations.", "lab_check": {"result": "This kind missed most of the marks that were set before it was compared with measurements. Only its levels passed. The figures are HSE06's, mostly for Si, Ge and GaN, and no gate oxide or silicon nitride was checked.", "levels": "Passed in HSE06 and DD-r²SCAN, and missed in the other two. 55 of 57 were found, and missed by 0.13 eV on average (10% of the gap), and by up to 0.67. DD-r²SCAN's missed by 0.13, HISS's by 0.18 and r²SCAN's by 0.28. Differences within a host missed by 0.14 eV, which is 90% of their mean size, though those over 0.2 eV had the right sign in 93% of pairs. The only three in oxides (Ga₂O₃ and ZnO) were all about 0.4 eV too shallow (34 to 71% of their depth). HSE06's gaps of GaN and AlN are 8% too narrow, and the other hybrids' 5 to 16% too wide. Oxides' gaps may be further off.", "relaxation_energies": "Missed. 20 were too large by 0.17 eV on average (53% of the measured mean), as an offset and not a factor, and the other hybrids' were larger still. In GaN about 0.07 eV of that comes from how the measured ones are defined. Changes within a host were good to 28%, and those over 0.1 eV had the right sign in 96% of pairs. Ten phonon energies were 37% too low, largely as they leave out the ions beyond the cell.", "light": "Missed. All 16 energies were too low, by 0.45 eV on average (17%; DD-r²SCAN's missed by 12% and HISS's by 11%) and by up to 1.3 in ZnO, though changes over 0.2 eV within a host all had the right sign. Ten widths in GaN were within 11% on average, but their order was unreliable.", "cross_sections": "Missed badly. 30 of 44 got a value. The 16 that release under three times their relaxation energy were off by a median factor of 10, and by up to 10⁵. The other 14 were off by a median factor of about 6,000, and by up to 10¹⁰ or more, nearly all too low, as were all 7 at attractive centres.", "barriers": "Missed. The cross-sections' own had a value for only 11, which missed by 0.02 eV on average, or as much as their size. Of the 16 classical barriers on the curves, 8 were under 0.1 eV, and the rest were 0.12 to 2.3 eV. So a high barrier or a small cross-section here doesn't show that the real capture is slow."}, "known_error": "A random sample, of 69 levels of 25 defects, was repeated in HSE06 in a cell about twice as large, at one k-point. In gaps over 2 eV the levels moved by 0.3% of the gap on average, the relaxation energies by 1.5% of their mean and the barriers by 5% of theirs. In narrower gaps those were 1.3%, 7% and 27%, the last mostly in a few cases. Cross-sections typically moved under twofold, but at worst by over 10⁵ (in Ge). By the later, fuller set of those repeats, about one in nine distances between the minima, and one in seven Huang–Rhys factors, moved by 10% or more. Searching 26 crossings in all coordinates changed their barriers by about 20% of their mean, and lowered 5 by over 0.1 eV. In a small cell, VASP's HSE06 repeated 172 sums of the two relaxation energies to 0.3% of their mean in the wider gaps, and to 0.5% in the narrower. In one more it ended in another electronic state, and was 55% higher. A barrier that rests on an extended curve is rough. Searching 61 defects again, with three times the random moves, found a lower state at 7 of their 183 stable charges (4%).", "definitions": "Q is the mass-weighted distance along the straight line from the higher charge's minimum (x = 0) to the lower's (x = 1). A charge's relaxation energy is its energy at the other's structure above its own minimum. Its phonon energy is from the cell's curvature along Q about that minimum, and its Huang–Rhys factor counts the phonons in its relaxation. A barrier on the curves is the least classical energy at which the two states meet, with the carrier at its band's edge. Tunnelling or a crossing off the line can make a real activation energy far lower, and a repulsive centre's field adds to it. Marcus's is (released − λ)²/4λ, for the mean relaxation energy λ, where the two are within twofold. A capture is inverted if it releases more than the final charge's relaxation energy. Light's energies are vertical ones, between the level and that band's edge. They're given where they lie in the gap and both charges keep the carrier on the defect, and don't show that it glows. A width is at half height, for a Gaussian. It takes one vibration along the line for all those in the cell, and so is narrower than they would give wherever soft and stiff ones both take part. A cross-section is for direct capture by many phonons alone, into one final structure, and is the coefficient over √(3kT/m), with the density-of-states mass. It leaves out capture through excited or hydrogen-like states, other vibrations, Auger capture and light, so a real one can be far larger. The carrier is taken to be in its band, though many oxides trap holes by themselves. A host's atom between the sites, with an empty site beside it, has sometimes just swung aside by about 1 Å, with its bonds whole. A small v is a vacancy.", "notes_with_values_in_HSE06_unless_they_name_another_method": ["Some of these results are doubtful; see the notes after them."], "band_gap_eV": {"HSE06": 7.82, "DD-r²SCAN": 10.58, "HISS": 8.97, "r²SCAN": 6.61}, "level_above_valence_band_eV": {"HSE06": 4.05, "DD-r²SCAN": 5.91, "HISS": 4.87, "r²SCAN": 3.21}, "distance_between_the_minima_u½Å": {"HSE06": 5.76, "DD-r²SCAN": 6.28, "HISS": 6.09, "r²SCAN": 5.72}, "longest_move_of_an_atom_Å": {"HSE06": 0.58, "DD-r²SCAN": 0.61, "HISS": 0.6, "r²SCAN": 0.58}, "part_of_each_relaxation_energy_from_ions_beyond_the_cell_eV": 0.33, "states": [{"charge": 0, "net_spin_μB": 1, "structure_in_HSE06": "One Si lies between the sites, with 1 H at 1.44 Å and 3 O at 1.61 to 1.62 Å. One S lies 0.67 Å from a 2-fold site of O, with 1 Si at 2.07 Å. One H lies between the sites, with 1 Si at 1.44 Å. A 4-fold site of Si is empty, 1.07 Å from the Si, 1.87 Å from the S and 2.50 Å from the H.", "relaxation_energy_eV": {"HSE06": 1.4, "DD-r²SCAN": 1.49, "HISS": 1.49, "r²SCAN": 1.34}, "phonon_energy_meV": {"HSE06": 23, "DD-r²SCAN": 22, "HISS": 22, "r²SCAN": 23}, "Huang_Rhys_factor": {"HSE06": 50.0, "DD-r²SCAN": 55.0, "HISS": 55.0, "r²SCAN": 47.0}}, {"charge": -1, "net_spin_μB": 0, "structure_in_HSE06": "One S lies 0.49 Å from a 2-fold site of O, with 2 Si at 2.02 to 2.39 Å. One H lies between the sites, with 1 Si at 1.49 Å. Those two atoms are 3.87 Å apart.", "relaxation_energy_eV": {"HSE06": 1.33, "DD-r²SCAN": 1.3, "HISS": 1.32, "r²SCAN": 1.29}, "phonon_energy_meV": {"HSE06": 22, "DD-r²SCAN": 20, "HISS": 21, "r²SCAN": 21}, "Huang_Rhys_factor": {"HSE06": 48.0, "DD-r²SCAN": 51.0, "HISS": 50.0, "r²SCAN": 47.0}}], "electron_capture": {"reaction": "S_O–H_i(0) + e⁻ → S_O–H_i(-1)", "centre": "neutral", "energy_released_eV": {"HSE06": 3.77, "DD-r²SCAN": 4.67, "HISS": 4.1, "r²SCAN": 3.4}, "barrier_on_the_curves_eV": {"HSE06": "over 2.5", "DD-r²SCAN": "over 2.5", "HISS": "over 2.5"}, "Marcus's_barrier_eV": {"HSE06": 1.06, "DD-r²SCAN": 1.93, "HISS": 1.3, "r²SCAN": 0.83}, "emitted_light_eV": {"HSE06": 2.44, "DD-r²SCAN": 3.38, "HISS": 2.78, "r²SCAN": 2.12}, "its_width_at_0_K_eV": {"HSE06": 0.53, "DD-r²SCAN": 0.53, "HISS": 0.53, "r²SCAN": 0.53}, "absorbed_light_that_frees_the_carrier_eV": {"HSE06": 5.17, "DD-r²SCAN": 6.16, "HISS": 5.59, "r²SCAN": 4.74}, "direct_multiphonon_cross_section_at_300_K_cm²": {"HSE06": "under 1e-24", "DD-r²SCAN": "under 1e-24", "HISS": "under 1e-24", "r²SCAN": 3.3e-23}, "in_HSE06": {"coupling_eV_per_u½Å": 0.02, "coupling_taken_at": "S_O–H_i(-1)", "Sommerfeld_factor_at_300_K": 1.0}}, "hole_capture": {"reaction": "S_O–H_i(-1) + h⁺ → S_O–H_i(0)", "centre": "attractive", "energy_released_eV": {"HSE06": 4.05, "DD-r²SCAN": 5.91, "HISS": 4.87, "r²SCAN": 3.21}, "barrier_rests_on_an_extended_curve_in": "HSE06, DD-r²SCAN, HISS and r²SCAN", "barrier_on_the_curves_eV": {"DD-r²SCAN": "over 2.5", "HISS": "over 2.5"}, "Marcus's_barrier_eV": {"HSE06": 1.33, "DD-r²SCAN": "over 2.5", "HISS": 2.14, "r²SCAN": 0.69}, "emitted_light_eV": {"HSE06": 2.65, "DD-r²SCAN": 4.42, "HISS": 3.38, "r²SCAN": 1.87}, "its_width_at_0_K_eV": {"HSE06": 0.55, "DD-r²SCAN": 0.55, "HISS": 0.55, "r²SCAN": 0.53}, "absorbed_light_that_frees_the_carrier_eV": {"HSE06": 5.38, "DD-r²SCAN": 7.21, "HISS": 6.19, "r²SCAN": 4.49}, "doubts_on_the_cross_section": "An attractive centre often captures much faster through its hydrogen-like states.", "direct_multiphonon_cross_section_at_300_K_cm²": {"HSE06": "under 1e-24", "DD-r²SCAN": "under 1e-24", "HISS": "under 1e-24", "r²SCAN": 7.2e-21}, "in_HSE06": {"coupling_eV_per_u½Å": 0.0031, "coupling_taken_at": "S_O–H_i(0)", "Sommerfeld_factor_at_300_K": 63.0}}, "agreement_between_methods": {"the_level_lies": {"in the gap's upper half": "HSE06, DD-r²SCAN and HISS", "in the gap's lower half": "r²SCAN"}, "the_lower_barrier_on_the_curves_is": {"the hole's": "HSE06 and r²SCAN", "neither, within 0.05 eV or both too high": "DD-r²SCAN and HISS"}, "the_electron's_capture_is": {"inverted": "HSE06, DD-r²SCAN, HISS and r²SCAN"}, "the_hole's_capture_is": {"inverted": "HSE06, DD-r²SCAN, HISS and r²SCAN"}, "range_of_λ_among_the_hybrids_as_percent_of_its_mean": 3}, "atoms_in_HSE06": {"orbital_that_takes_the_carrier": "By Löwdin's projections at x = 0.4 and one k-point, which can make like atoms differ, it has 84% on S1 (mostly p), and 0% on the half of the atoms that is furthest from the defect.", "bonds_and_near_distances_that_change_most_Å_from_0_to_-1": ["Si1–S1 2.929 → 2.390", "Si2–S1 2.073 → 2.016", "Si1–H1 1.440 → 1.487", "O2–Si1 1.620 → 1.658", "O3–Si1 1.621 → 1.656", "Si3–O1 1.604 → 1.572"], "columns": "atom | place at x = 0, in Å from the defect's middle | move to x = 1, in Å | moments at x = 0 and 1, in μB | Bader charges likewise", "nearest_atoms": ["S1 | 1.86 -1.01 -0.86 | -0.04 0.27 0.26 | 0.78 0.00 | -0.72 -1.41", "H1 | -1.64 0.86 0.93 | -0.05 -0.44 -0.38 | 0.00 0.00 | -0.70 -0.72", "Si1 | -0.56 0.26 0.18 | 0.22 -0.22 -0.14 | 0.01 0.00 | 3.23 3.21", "O1 | 0.78 0.94 0.74 | -0.39 0.16 0.30 | 0.05 0.00 | -1.67 -1.69", "O2 | -0.60 -1.33 0.50 | 0.13 -0.22 0.01 | 0.00 0.00 | -1.68 -1.68", "O3 | -0.80 0.54 -1.40 | 0.10 -0.18 -0.15 | 0.00 0.00 | -1.67 -1.68", "Si2 | 2.97 0.13 -2.18 | -0.13 0.02 0.10 | 0.05 0.00 | 3.23 3.20", "Si3 | 1.49 2.13 1.55 | -0.10 0.04 0.04 | 0.01 0.00 | 3.35 3.35"]}, "curves_in_HSE06": {"columns": "x | Q in u½Å | the cell's energy in eV above its own minimum, of S_O–H_i(0) | of S_O–H_i(-1). Brackets mark a point that the curve leaves out, as one charge's electrons are changing their state there or before it, and a dash one that wasn't obtained.", "points": ["-0.95 | -5.47 | 2.588 | 5.047", "-0.71 | -4.09 | 1.403 | 3.562", "-0.48 | -2.79 | 0.619 | 2.453", "-0.30 | -1.70 | 0.214 | 1.743", "0.00 | 0.00 | 0.000 | 0.995", "0.20 | 1.15 | 0.070 | 0.670", "0.40 | 2.31 | 0.235 | 0.425", "0.60 | 3.46 | 0.448 | 0.222", "0.80 | 4.61 | 0.712 | 0.066", "1.00 | 5.76 | 1.068 | 0.000", "1.31 | 7.53 | (1.840) | 0.216", "1.50 | 8.64 | – | 0.624", "1.72 | 9.92 | – | 1.414", "1.95 | 11.25 | – | 2.607"]}, "host_crystal": {"primitive_cell_Å": ["4.9192 0.0000 0.0000", "-2.4596 4.2602 0.0000", "0.0000 0.0000 5.4160"], "supercell_matrix": [[-2, 1, 0], [-2, -3, 0], [2, 1, 2]], "nearest_image_Å": 13, "means_over_directions_in_r²SCAN": {"optical_permittivity": 2.4, "static_permittivity": 4.5, "mean_longitudinal_optical_phonon_meV": 124}, "masses_of_one_band_and_valley_in_HSE06": {"electron": {"density_of_states": 0.49, "harmonic_mean": 0.49}, "hole": {"density_of_states": 4.2, "harmonic_mean": 3.0}}}, "notes_on_the_results": {"notes_with_values_in_HSE06_unless_they_name_another_method": ["This S_O–H_i(0) lies 0.17 eV above the lowest that was found at that charge, and so is metastable. The level between the two charges' lowest states is at 4.22 eV from the valence band's edge.", "S_O–H_i(0) is never the lowest charge (a negative U), by at least 0.81 eV: +1 and -1 are equal at 5.03 eV from the valence band's edge.", "In HSE06 the bound on the electron's barrier holds only on this straight line. Two parabolas with the mean relaxation energy would cross at under half that height, so a bent path may be far lower.", "In DD-r²SCAN and HISS an atom moves by over 0.6 Å, so one straight vibration describes the change only roughly.", "A level that involves a strongly relaxed state can depend on the cell. "]}, "run_times": ["HSE06 relaxation and search for lower electronic states in our DFT code, 4 runs (145 atoms): 19 to 29 s each on one H100.", "HSE06 in our DFT code: both charges' relaxations, the points of both curves, and the searches for lower electronic states (145 atoms): 132 s on one H100.", "HSE06 relaxation of the perfect supercell, and band edges in the primitive cell, in our DFT code (144 atoms): 15 s on one H200.", "HSE06 electron–phonon couplings with the band edges in our DFT code (145 atoms): 123 s on one H100.", "DD-r²SCAN in our DFT code: both charges' relaxations, the points of both curves, and the searches for lower electronic states (145 atoms): 226 s on one H100.", "DD-r²SCAN relaxation of the perfect supercell, and band edges in the primitive cell, in our DFT code (144 atoms): 14 s on one H200.", "HISS in our DFT code: both charges' relaxations, the points of both curves, and the searches for lower electronic states (145 atoms): 204 s on one H100.", "HISS relaxation of the perfect supercell, and band edges in the primitive cell, in our DFT code (144 atoms): 24 s on one H200.", "r²SCAN in our DFT code: both charges' relaxations, the points of both curves, and the searches for lower electronic states (145 atoms): 546 s on 32 vCPUs (Intel Xeon 6975P-C).", "r²SCAN relaxation of the perfect supercell, and band edges in the primitive cell, in our DFT code (144 atoms): 10 s on 32 vCPUs (AMD EPYC)."]}